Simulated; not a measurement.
{"formula": "TiIrZn", "space_group": "Cmcm", "property": "Bader charges", "method": {"name": "r²SCAN, with Bader's analysis of the density", "program": "our DFT code", "known_error": "In our tests on over 100 crystals, our DFT code's and VASP's mean charges of an element differed by 0.01 e in the median, and by about 0.3 e at most, in perchlorates, where our DFT code's match a calculation with all the electrons."}, "notes": ["A Bader charge is not an oxidation state: in a salt it's usually smaller, and in an alloy it also counts how the atoms share the space.", "Our own script averages the atoms' charges, and gives any maximum of the density on a bond between two like atoms of a non-metal or metalloid to those atoms.", "Electrons between the atoms, as in an electride, count as an atom's unless the density has a maximum there.", "The values leave out spin–orbit coupling."], "values": {"mean_charges_e": {"Ti": 1.54, "Ir": -1.72, "Zn": 0.18}, "mean_basin_volumes_Å3": {"Ti": 9.8, "Ir": 23.0, "Zn": 12.4}}, "structure": {"cell": {"a": 4.174, "b": 8.669, "c": 5.001}, "sites": [["Ti", "4c", 0, 0.2841, 0.25], ["Ir", "4c", 0, 0.6058, 0.25], ["Zn", "4a", 0, 0, 0]], "relaxed_in": "r²SCAN", "starting_structure": "a calculated one from the Alexandria database"}, "ground_state": {"method": "r²SCAN", "program": "our DFT code", "energy_above_hull_meV_per_atom": 14, "magnetic_order": "none"}, "notes_on_the_results": {"notes": ["The remaining notes are on the crystal's structure and ground state.", "The crystal lies 14 meV per atom above another structure of this formula, one from OQMD in space group P-3m1."]}, "run_times": {"this_property": ["Our DFT code, r²SCAN single point with Bader charges (6 atoms, 960 k-points): 23 s on 4 vCPUs (Intel Xeon)."]}}